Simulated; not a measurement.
{"step": "HCHO* → CH2* + O*", "face": "C54-TiSi₂(111)", "about": "Part of a network of reactions for the thermal atomic layer deposition of TiSi2 on itself. The slab was cut from the crystal at rev-vdW-DF2's lattice (a = 4.805, b = 8.267, c = 8.541 Å), and is 6.9 Å thick, with its lowest 42% of atoms held and Si outermost. In rev-vdW-DF2 it had the lowest surface energy of 26 endings of 9 low-index faces that aren't polar, each in its smallest cell, at chemical potentials midway between those of the film's equilibria with its two neighbouring solids. In rev-vdW-DF2's tests of this slab with Cl, CO and an adatom, a finer k-mesh than the energies' moved an energy of adsorption by up to 0.01 eV (1.1%), a wider cell (where the site was the same) by 0.006 eV (0.5%), and more held layers by 0.04 eV (3.5%), where the percentages are of those energies' mean size. The film is taken to be this form of the crystal, though it may grow in another, or be amorphous.", "method": "Plane-wave PAW DFT in our DFT code. rev-vdW-DF2 made the structures and vibrations, from starts that learned potentials proposed, and r²SCAN+rVV10, optB88-vdW and RPBE are single points on those structures. optB88-vdW is close kin to rev-vdW-DF2, so their agreement shows little, and RPBE has no dispersion, so it binds large fragments too weakly. A star marks what is adsorbed. Each fragment is alone in its cell on a clean face, where a film that grows is crowded and rough. Energies are electronic, with no zero-point energy unless they say so. The slab is Ti24Si48, with its lowest 30 atoms held, in a cell of 1.36 nm² by 22.5 Å, with a dipole correction. Its k-mesh is 2×2 shifted for structures and 3×3 for energies, which are extrapolated from a Gaussian smearing of 0.2 eV. Each energy had a search for lower electronic states. rev-vdW-DF2's also tested for a magnet, and the other methods have spin only where it found one. Wavenumbers are with the slab held still, so by the reduced mass the stretch of a bond to one of its atoms is too low, by up to about half where that atom is much the lighter. Reactants and products are each at their lowest found, and apart, from runs that aren't among those timed here. Free molecules and solids were relaxed in rev-vdW-DF2 too, in cells and meshes of their own, and each method has one cutoff for them and the slab. Atoms count as bonded within 1.22 times the sum of their covalent radii plus 0.1 Å, and hollows of different stacking aren't told apart.", "search": "The learned potential PET-MAD began 18 scans and 40 guesses with the bonds half made, and refined the lowest, which it also tried at 24 other places. Another learned potential climbed from 32 copies of the lowest tops. DFT tried 3 of the lowest paths, and a lower one may exist. Moves between sites and conformers are taken to be faster than the step. One calculator jumped between all these structures, which is the likely cause of any warning on its trajectory's energy.", "known_errors": ["Against 15 barriers of small molecules on Ru, Rh, Ir and NiAl, derived from measurements (three are those of functionals that match molecular beams, one of them RPBE), the mean absolute error was 0.41 eV (46% of the mean size) in rev-vdW-DF2, 0.50 (55%) in r²SCAN+rVV10, 0.35 (39%) in optB88-vdW and 0.16 (18%) in RPBE. On average rev-vdW-DF2 put the 7 from the gas 0.56 eV (77%) too low, the 5 splittings on the surface 0.29 eV (31%) too low and the 3 recombinations 0.28 eV (22%) too high. In rev-vdW-DF2, 29 differences between them of over 0.2 eV (0.87 on average) were 58% off, and 86% had the right sign. So rev-vdW-DF2 missed our pass mark (0.2 eV and 25%, with differences under 50% off and 85% right in sign). RPBE met it. Trends between faces are barely tested. No measured case had a halogen, a precursor or a large ligand, or was on Mo or a silicide.", "A random 162 steps were searched again on PET-MAD alone, about three times as hard and from another seed. In rev-vdW-DF2 its top was over 0.1 eV lower (about 14% of a typical barrier) in 24, and that much higher in 11. Only 10 of the lower ones were converged saddles that lead to the products, and those were at most 0.5 eV lower.", "As a test of the program alone, VASP made r²SCAN+rVV10 single points on the same structures for 1099 steps of smaller fragments without spin. Its barriers differed from our DFT code's by a mean 0.004 eV (0.6% of their mean size), and by at most 0.03."], "outcome": "The top is a saddle that was converged on DFT's forces, with a negative curvature along its mode. DFT relaxations from its two sides gave the structures before and after it. Those could stop at 0.05 eV/Å, so either may be a shelf and no true minimum.", "top_above_the_reactants_eV": {"rev-vdW-DF2": 0.6, "r²SCAN+rVV10": 0.67, "optB88-vdW": 0.55, "RPBE": 0.63, "range": "0.12 eV, 20% of their mean size (0.12 eV without RPBE)"}, "top_above_the_free_molecule_eV": {"rev-vdW-DF2": -0.94, "r²SCAN+rVV10": -1.06, "optB88-vdW": -0.98, "RPBE": -0.18, "range": "0.88 eV, 111% of their mean size (0.12 eV without RPBE)", "signs": "agree"}, "reaction_energy_eV": {"rev-vdW-DF2": -1.03, "r²SCAN+rVV10": -1.05, "optB88-vdW": -1.05, "RPBE": -0.97, "range": "0.08 eV, 8% of their mean size (0.02 eV without RPBE)", "signs": "agree"}, "rates": {"about": "By transition-state theory, at kT/h over the highest in free energy of the top and the two sides, with no tunnelling, diffusion or count of equivalent paths. Where two fragments meet, a constant is per site, and is to be multiplied by both coverages. The adsorbate's atoms vibrate harmonically on a rigid slab, with imaginary modes and those under 50 cm⁻¹ raised to that, which understates the entropy of what is loosely bound.", "°C": [200, 300, 400], "forward": {"rev-vdW-DF2_zero_point_change_to_the_top_eV": -0.07, "rev-vdW-DF2_prefactor_over_the_top_at_300_°C_per_s": "9.2e+12", "log10_rate_constant_per_s": {"rev-vdW-DF2": [7.2, 8.3, 9.1], "r²SCAN+rVV10": [6.6, 7.7, 8.6], "optB88-vdW": [7.8, 8.8, 9.4], "RPBE": [6.9, 8.0, 8.8], "range": [1.2, 1.1, 0.8], "range_without_RPBE": [1.2, 1.1, 0.8]}}, "backward": {"rev-vdW-DF2_zero_point_change_to_the_top_eV": -0.01, "rev-vdW-DF2_prefactor_over_the_top_at_300_°C_per_s": "1.0e+13", "log10_rate_constant_per_s": {"rev-vdW-DF2": [-4.4, -1.3, 0.9], "r²SCAN+rVV10": [-5.2, -2.0, 0.3], "optB88-vdW": [-4.0, -1.0, 1.1], "RPBE": [-4.0, -1.0, 1.1], "range": [1.2, 1.0, 0.8], "range_without_RPBE": [1.2, 1.0, 0.8]}}, "from_the_gas": {"about": "Of an ideal gas that is trapped at every collision, and then either leaves or takes this step, on 15 sites a nm².", "collisions_per_site_and_s_at_10_Pa": [15000.0, 13000.0, 12000.0], "log10_chance_per_collision": {"rev-vdW-DF2": [0.0, 0.0, 0.0], "r²SCAN+rVV10": [0.0, 0.0, 0.0], "optB88-vdW": [0.0, 0.0, 0.0], "RPBE": [-2.8, -3.0, -3.1], "range": [2.8, 3.0, 3.1], "range_without_RPBE": [0.0, 0.0, 0.0]}}}, "in_rev-vdW-DF2": {"apart": {"HCHO*": "C to 1 Si and 1 Ti; O to 1 Si and 1 Ti", "CH2*": "C to 2 Si and 1 Ti; H to 1 Ti", "O*": "O to 1 Si and 1 Ti"}, "along_the_path": {"before": {"eV_against_the_top_on_the_structures_mesh": -0.6, "parting_C1–O4_Å": 1.45, "bonded": "C to 1 Si and 1 Ti; O to 1 Si and 1 Ti"}, "top": {"eV_against_the_top_on_the_structures_mesh": 0.0, "parting_C1–O4_Å": 2.01, "bonded": "C to 1 Si and 1 Ti; O to 1 Si and 1 Ti"}, "after": {"eV_against_the_top_on_the_structures_mesh": -1.37, "parting_C1–O4_Å": 2.84, "bonded": "C to 2 Si and 1 Ti; O to 1 Si and 1 Ti"}}, "at_the_top": {"bonds_to_the_slab_Å": {"C1–Si(s)": [1.89], "C1–Ti(s)": [2.58], "O4–Si(s)": [1.68], "O4–Ti(s)": [2.01]}, "own_bonds_Å": {"C1–H2": 1.09, "C1–H3": 1.1}, "bader_charge_e": -1.8, "bader_charges_e": {"C1": -0.65, "H2": 0.07, "H3": 0.07, "O4": -1.29}, "work_function_eV": {"clean": 4.68, "with_it": 4.53}, "d_band_centre_of_the_bonded_atoms_when_clean_eV": 1.13, "largest_move_of_a_slab_atom_Å": 0.31, "wavenumbers_cm-1": "426i 182 191 372 501 567 657 747 921 1321 2998 3099", "structure_Å": "C1 0.00 0.00 1.14; H2 0.23 0.86 1.77; H3 -0.30 -0.89 1.71; O4 -1.93 0.44 0.84; Ti(s) -1.15 1.14 -0.87; Si(s) 0.80 -0.42 -0.52; Si(s) -2.74 -0.81 0.06"}}, "notes": ["No barrier was sought between the gas and its adsorbed state."], "run_times": ["a search for a fragment's poses with the learned potential PET-MAD (76 atoms): 200 s on 16 vCPUs (Intel Xeon).", "a search for a step's saddles with the learned potential PET-MAD (76 atoms): 229 s on 16 vCPUs (AMD EPYC).", "rev-vdW-DF2 search for a saddle and its ends in our DFT code, with the learned potential PET-MAD choosing the steps, 2 runs (76 atoms): 488 to 807 s each on 16 vCPUs (AMD EPYC, Intel Xeon).", "rev-vdW-DF2 relaxation of a slab in our DFT code (72 atoms): 25 s on 16 vCPUs (AMD EPYC).", "rev-vdW-DF2 single point on a slab in our DFT code, with a search for lower electronic states, 3 runs (72 to 76 atoms): 15 to 231 s each on 16 vCPUs (AMD EPYC).", "r²SCAN+rVV10 single point on a slab in our DFT code, with a search for lower electronic states, 2 runs (72 to 76 atoms): 68 to 167 s each on 16 vCPUs (AMD EPYC, Intel Xeon).", "optB88-vdW single point on a slab in our DFT code, with a search for lower electronic states, 2 runs (72 to 76 atoms): 23 to 85 s each on 16 vCPUs (AMD EPYC).", "RPBE single point on a slab in our DFT code, with a search for lower electronic states, 2 runs (72 to 76 atoms): 31 to 82 s each on 16 vCPUs (AMD EPYC, Intel Xeon).", "searches for saddles and their ends with a learned potential, and not DFT (76 atoms): 5 s on one shared H100.", "rev-vdW-DF2 force constants of an adsorbate by finite differences in our DFT code (76 atoms): 237 s on 16 vCPUs (AMD EPYC)."]}